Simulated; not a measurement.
{"formula": "KHgBrF2", "space_group": "P2_1/m", "property": "spin–orbit splittings at the band edges", "method": {"name": "r²SCAN with spin–orbit coupling", "program": "dft", "known_error": "In our tests on 11 semiconductors with no atom heavier than tellurium, r²SCAN's split-off energies were typically 5% under the measured ones (in Carrier and Wei, arXiv:cond-mat/0403409), while its gaps are usually too narrow, and its spin splittings have had only one test against measurement (Sakano et al., arXiv:1205.3005)."}, "notes": ["The bands, and so the gap, were made self-consistent with spin–orbit coupling, with no atom moved.", "The crystal has an inversion, which with time reversal keeps every level twofold, so no band's spins are split.", "Coordinates of k are in the reciprocal axes of the conventional cell.", "The remaining notes are on the crystal's structure and ground state.", "The gap of a halide in r²SCAN+rVV10 is typically 25 to 35% too narrow, by our tests."], "structure": {"cell": {"a": 6.326, "b": 4.493, "c": 8.05, "beta": 100.14}, "sites": [["K", "2e", 0.1984, 0.25, 0.4096], ["Hg", "2e", 0.189, 0.25, 0.9096], ["Br", "2e", 0.5356, 0.25, 0.7984], ["F", "2e", 0.9791, 0.25, 0.647], ["F", "2e", 0.986, 0.25, 0.0993]], "relaxed_in": "r²SCAN+rVV10", "starting_structure": "a calculated one from the Alexandria database"}, "values": {"r²SCAN_gap_without_the_coupling_eV": 2.76, "r²SCAN_gap_with_the_coupling_eV": 2.7, "valence_top_at": "near k = (0, 0.08, 0.5)", "conduction_bottom_at": "Γ", "valence_spin_splitting_meV": 0, "valence_spin_splitting_coefficient_α_eV_Å": 0, "conduction_spin_splitting_meV": 0, "conduction_spin_splitting_coefficient_α_eV_Å": 0}, "ground_state": {"method": "r²SCAN+rVV10", "program": "dft", "energy_above_hull_meV_per_atom": 32, "magnetic_order": "none"}, "notes_on_the_results": {"notes": ["Without the coupling, the valence edge at the zone-boundary point k = (0, 0, 0.5) has three levels within 325 meV. With it, the second pair of levels there lies 229 meV lower than the first, and the third 404 meV lower. The closest fit to one threefold level has a split-off energy of 200 meV. That doesn't count as a value, since levels so far apart may be unrelated, and fit by chance.", "Without the coupling, the conduction edge isn't a threefold level that lies clear of the other bands, so it gets no split-off energy."]}, "run_times": {"this_property": ["r²SCAN single point, 2 runs (10 atoms): 9 s (50 k-points) and 18 s (180 k-points) on 4 vCPUs (Intel Xeon).", "r²SCAN single point with band energies (10 atoms, 50 k-points, bands at 109 k-points): 7 s on 16 vCPUs (Intel Xeon).", "r²SCAN single point with band energies, 2 runs (10 atoms, 50 k-points): 12 s (bands at 17 k-points) and 13 s (bands at 38 k-points) on 4 vCPUs (Intel Xeon).", "r²SCAN+SOC single point with band energies (10 atoms, 50 k-points, with a search for the band edges over many further k-points): 13 s on 16 vCPUs (Intel Xeon).", "Together these used 8.8 vCPU-minutes."]}}